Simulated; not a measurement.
{"film": "amorphous In–Ga–Mg oxide (In:Ga:Mg = 1:1:1)", "defect": "one added H", "series": "Added H atoms in amorphous In–Ga–Mg oxide (In:Ga:Mg = 1:1:1), from site to site", "method": "Plane-wave PAW DFT in our DFT code, at the one k-point (¼, ¼, ¼) and at the film's own fixed lattice. r²SCAN found the structures, with the middle of a smooth cutoff at 330 eV in the searches and then at 540 eV. HSE06, DD-PBE0 and HISS are single points at those structures, at 510 eV. DD-PBE0 has 1/ε∞ = 0.3 of exact exchange, by the film's calculated ε∞, and HISS is a double range-separated hybrid. An even number of electrons was relaxed without spin, and then tested for a lower magnetic state in r²SCAN, but in the hybrids only at saddles with a narrow gap. \"HSE06, relaxed\" is no single point, but has each structure converged again in HSE06. At each charge DFT relaxed starting structures about the site, and for a full shell that stayed there a learned potential proposed more. The lowest form at the site was taken, which needn't be the lowest in the cell. Where hops were searched, it then settled, step by step, into any lower minimum that it reaches with its electrons kept, either over less than 0.2 eV or, if that minimum is no hop away, by a way no higher than its lowest hop. Values are for the settled form unless they say otherwise. H was searched throughout one sphere, of radius 3.5 Å about an O, so its forms lie at different places. At +1 it's a hydroxyl. At −1 it was searched as H⁻ on metal, and separately as a hydroxyl beside two electrons that metals trap within 4.2 Å of the H, and a level takes the lower of those in each method unless it says otherwise. That second search mostly began by drawing two metals together as the O between them made way, or by making room for a lone pair on any Sn, Sb or Ge. It had no learned potential, hops or settling, so how fast its form arises is unknown, and charge 0 wasn't started from it. A hop moves an O or H by over 1.5 Å to another site, or changes what an H is bonded to. It keeps any trapped electrons at every minimum and saddle on its way, and in r²SCAN has a barrier back of at least 0.15 eV. Its barrier is r²SCAN's highest saddle over the start, with no zero-point energy or correction for images. Where it has several, those within 0.1 eV of that one were tested too, and some lower ones, as where its prefactor is large. Its rate adds the waiting time over any of them that lengthens the wait by a quarter or more in some method. An untested one may still be the slowest. A rate is along that one way, and counts no time in any minimum but the start. A hop's end may fall further. A single hop may be undone, so these aren't the activation energies of diffusion. Climbing-image nudged elastic bands (NEBs) ran towards the likeliest neighbouring minima. A saddle was sought at each hump, and any that converged was relaxed down both sides, until saddles, or NEBs with no hump, joined the two ends, or a few rounds had run. The lowest hops found are given, with each sort of end in turn. Rates are from harmonic transition-state theory with quantum modes and no thermal expansion, times Skodje and Truhlar's tunnelling factor for a parabolic barrier. A prefactor is one saddle's rate divided by exp(−barrier/kT), so it includes the zero-point energy, which the barrier leaves out. Every method's rate has r²SCAN's prefactor, in which any other mode within 15 cm⁻¹ of zero counts as 15. The modes are the whole cell's, at the lower cutoff. Structures and charges are r²SCAN's. A metal counts as bonded to O and to H within 2.65 and 2.45 Å for In, 2.35 and 2.2 Å for Ga and 2.65 and 2.45 Å for Mg. A bond to O is broken or made if it passes that by 0.15 Å on both sides. Coordinates are in Å from the O, the vacant site, the H or the middle of two H.", "film's_making": "The film is modelled by 6 cubic and periodic cells of 154 atoms, with no surface and no hydrogen of their own. They're fully oxidised (In at +3, Ga at +3, Mg at +2), so no cation dopes them, and they have no carriers. A learned potential cooled each from a melt, at 30 K/ps from 1,900 to 700 K, at no pressure. Its cations began mixed at random, and cells so small can't show whether they would separate. r²SCAN relaxed the cells to zero pressure, though a cube keeps a shear stress, mostly of 1 to 2 GPa, and aged them: it put a vacancy (neutral, and +2) or a proton at each O, or a hydride beside each metal atom, relaxed, undid that and relaxed again, and kept forms that were over 0.04 eV lower with no O–O or metal–metal bond. A wider search can still find lower ones. A sputtered or ALD film isn't made so, and its structure may differ.", "known_errors": "A random sample of defects was repeated, across some tens of amorphous oxides of In or Sn with various other cations. At the same structures, 55 r²SCAN barriers differed in VASP by 0.04 eV (root mean square; 5% of their mean). Against the RPA at the same structures, 227 barriers differed by 14% of their mean in r²SCAN, 8% in HSE06, 7% in DD-PBE0 and 18% in HISS (root mean squares). On average r²SCAN's were 7% lower, and HISS's 7% higher. The following tests are of the same methods in amorphous In–Ga–Zn oxides, and not in this film. At 34 sites r²SCAN's search was repeated with twice the effort and another seed. Of their 50 lowest barriers, 37 stayed within 0.05 eV. The rest moved by a median of 24%, and three several-fold, mostly as the defect began in another form. At the full cutoff and with opposite finite differences, 12 hops' r²SCAN prefactors moved by 0.08 of a decade (root mean square; 20%), but the harmonic approximation itself wasn't tested. Converged again in cells eight times as large, in r²SCAN at the lower cutoff, 61 barriers moved by 0.10 eV (root mean square; 12% of their mean), and most where the defect rearranges the film widely. Nine more had saddles whose filled level lay over r²SCAN's conduction edge or within 0.3 eV of it, and at least four of those ionised. Even with their electrons kept at the defect, the nine fell by 25% on average (17% in HSE06 at those structures), and two by over 75%. ", "lab_check": "Nothing that this method gives for defects in this film has been checked against measurements. Against six measured amorphous oxides with Sn or Mg, HSE06's gaps were on average 31% too narrow, and HISS's and DD-PBE0's 12 and 15% off (root mean squares). What follows is of the same method in oxides of In, Ga and Zn alone. We found no measurement of single hops in a film, or of H⁻'s, so only H⁺'s long-range diffusion was tested. For H⁺ in crystalline In₂O₃, HSE06's diffusivity at 450 °C was 6 times the measured one, within our bar of 30 times, but its activation energy was 44% (0.21 eV) too high, which misses our bar of 25%. In amorphous InGaZnO₄, HSE06's diffusivity (a geometric mean of eight cells) was off from four measured ones by a factor of 12 (from the logarithms' root mean square), within the bar of 30, being about 12 times too low at 100 °C and 19 times too high at 400. Its activation energy was 54% (0.44 eV) over the slope through those four, which misses the bar of 25%, and the other methods' were 46 to 68% over. The search was widened after the first comparison, in which HSE06 had a factor of 14 and 61%. The four are from one study, by way of a later paper's figure, of films rich in H whose ratio we took to be 1:1:1, and don't lie on one line: deuterium's slope up to 200 °C is 0.89 eV, and H's from 300 °C is 1.29. In crystalline ZnO, where we set no bar as measured slopes disagree, HSE06's diffusivity at 300 °C was about 85 times two measured ones, which traps may lower. Models of films' anneals and transistors' drift that were built on like calculations have missed their tests against measurements.", "cell": {"atoms": "In22 Ga22 Mg22 O88", "side_Å": 12.51, "film's_density_g/cm³": 5.2}, "site": "cell 5, site 78, an O that was chosen at random, apart from its cell's others", "charges": [{"charge": "+1", "start": {"hydrogen_is": "a hydroxyl", "hydrogen": [{"nearest_O_Å": 0.974, "next_O_Å": 2.24, "between_those_O_Å": 3.05, "nearest_O's_metals": "Ga at 1.97 Å (5 O), Mg at 2.29 Å (5 O), Ga at 2.34 Å (6 O)", "Bader_charge_e": 0.59}]}, "search": "21 relaxations at neighbouring places, 22 NEBs and 26 saddles", "hops": [{"hop": "the proton moves to another O", "saddles_on_the_way": 1, "H_moves_Å": [1.41], "film's_change": {"furthest_move": "O by 0.56 Å", "move_over_0.5_Å": "1 O and 1 Ga", "bonds_broken": "1 In–O and 1 Ga–O"}, "saddle": {"its_unstable_mode_moves_most": "H", "hydrogen": [{"nearest_O_Å": 1.186, "next_O_Å": 1.29, "between_those_O_Å": 2.44, "nearest_O's_metals": "Ga at 1.89 Å (4 O), Ga at 2.22 Å (5 O), Mg at 2.24 Å (5 O)", "Bader_charge_e": 0.61}], "atoms_within_3.5_Å_of_the_moving_H_xyz": "H 0.00 0.00 0.00; O -1.07 0.32 -0.39; O 0.95 -0.69 0.54; Ga -1.78 -0.73 1.02; Mg -1.06 -1.09 -2.13; O -0.98 -0.14 2.61; In 1.14 -0.56 2.58; O 0.83 -1.75 -2.20; O -1.53 -2.50 0.54; O 1.34 2.23 -1.51; In 1.87 -2.32 -0.50; Ga -2.19 2.23 -0.37; Mg 2.94 1.12 -1.31; O -0.84 3.34 0.21", "imaginary_wavenumber_cm⁻¹": 938}, "end": {"hydrogen_is": "a hydroxyl", "hydrogen": [{"nearest_O_Å": 0.98, "next_O_Å": 1.89, "between_those_O_Å": 2.79, "nearest_O's_metals": "In at 2.08 Å (5 O), In at 2.19 Å (5 O)", "Bader_charge_e": 0.61}]}, "end_over_the_start_eV": {"r²SCAN": 0.06, "HSE06": 0.01, "DD-PBE0": -0.01, "HISS": -0.08, "HSE06, relaxed": 0.01}, "barrier_eV": {"r²SCAN": 0.47, "HSE06": 0.45, "DD-PBE0": 0.47, "HISS": 0.47, "HSE06, relaxed": 0.44}, "barrier's_range_across_methods": {"eV": 0.03, "percent_of_their_mean": 7}, "zero-point_change_eV": -0.13, "rates": {"100 °C": {"prefactor_THz": 1000.0, "log10_of_the_rate_per_second": {"r²SCAN": 8.7, "HSE06": 9.0, "DD-PBE0": 8.7, "HISS": 8.6, "HSE06, relaxed": 9.1}, "range_in_decades": 0.4, "H's_rate_over_D's": 5.2}, "250 °C": {"prefactor_THz": 280.0, "log10_of_the_rate_per_second": {"r²SCAN": 9.9, "HSE06": 10.1, "DD-PBE0": 9.9, "HISS": 9.9, "HSE06, relaxed": 10.2}, "range_in_decades": 0.3, "H's_rate_over_D's": 3.2}, "400 °C": {"prefactor_THz": 140.0, "log10_of_the_rate_per_second": {"r²SCAN": 10.6, "HSE06": 10.8, "DD-PBE0": 10.7, "HISS": 10.6, "HSE06, relaxed": 10.9}, "range_in_decades": 0.2, "H's_rate_over_D's": 2.5}}}, {"hop": "the proton moves to another O", "saddles_on_the_way": 2, "H_moves_Å": [3.55], "film's_change": {"furthest_move": "Ga by 0.61 Å", "move_over_0.5_Å": "1 Ga", "bonds_broken": "1 In–O and 1 Ga–O"}, "saddle": {"its_unstable_mode_moves_most": "H", "hydrogen": [{"nearest_O_Å": 1.218, "next_O_Å": 1.24, "between_those_O_Å": 2.45, "nearest_O's_metals": "In at 2.17 Å (5 O), In at 2.20 Å (5 O), In at 2.24 Å (6 O)", "Bader_charge_e": 0.6}], "atoms_within_3.5_Å_of_the_moving_H_xyz": "H 0.00 0.00 0.00; O -1.05 -0.32 0.54; O 1.10 0.43 -0.38; Ga 1.85 -0.70 0.85; Ga 0.45 2.36 -0.51; O -0.28 -1.29 -2.08; In -2.00 -0.09 -1.48; O -0.91 1.74 -1.61; O 1.11 -2.37 0.46; In -1.43 1.16 2.08; O -0.15 2.62 1.31; Mg 1.67 -1.11 -2.41; O 2.01 0.03 2.56; In -2.20 -1.97 1.43; In -0.07 -3.22 -1.19", "imaginary_wavenumber_cm⁻¹": 898}, "end": {"hydrogen_is": "a hydroxyl", "hydrogen": [{"nearest_O_Å": 0.975, "next_O_Å": 1.85, "between_those_O_Å": 2.8, "nearest_O's_metals": "In at 2.18 Å (5 O), In at 2.25 Å (5 O), In at 2.28 Å (6 O)", "Bader_charge_e": 0.6}]}, "end_over_the_start_eV": {"r²SCAN": 0.37, "HSE06": 0.31, "DD-PBE0": 0.28, "HISS": 0.21, "HSE06, relaxed": 0.3}, "barrier_eV": {"r²SCAN": 0.72, "HSE06": 0.67, "DD-PBE0": 0.65, "HISS": 0.62, "HSE06, relaxed": 0.66}, "barrier's_range_across_methods": {"eV": 0.1, "percent_of_their_mean": 15}, "zero-point_change_eV": -0.09, "other_saddles_that_slow_it": [{"over_r²SCAN's_highest_eV": {"r²SCAN": -0.19, "HSE06": -0.2, "DD-PBE0": -0.21, "HISS": -0.2}, "imaginary_wavenumber_cm⁻¹": 353, "zero-point_change_eV": 0.01, "prefactor_THz": {"100 °C": 0.91, "250 °C": 0.95, "400 °C": 0.99}}], "rates": {"100 °C": {"prefactor_THz": 56.0, "log10_of_the_rate_per_second": {"r²SCAN": 3.9, "HSE06": 4.7, "DD-PBE0": 4.9, "HISS": 5.3, "HSE06, relaxed": 4.8}, "range_in_decades": 1.4, "H's_rate_over_D's": 4.4}, "250 °C": {"prefactor_THz": 18.0, "log10_of_the_rate_per_second": {"r²SCAN": 6.2, "HSE06": 6.7, "DD-PBE0": 6.9, "HISS": 7.2, "HSE06, relaxed": 6.8}, "range_in_decades": 1.0, "H's_rate_over_D's": 2.7}, "400 °C": {"prefactor_THz": 9.8, "log10_of_the_rate_per_second": {"r²SCAN": 7.4, "HSE06": 7.9, "DD-PBE0": 8.0, "HISS": 8.2, "HSE06, relaxed": 7.9}, "range_in_decades": 0.8, "H's_rate_over_D's": 2.2}}, "notes": ["Its rates, and H's over D's (in r²SCAN), count the other saddle given too, while the barrier and the prefactor beside them are those of r²SCAN's highest alone. A height over it is from single points at both saddles, as the search left them, with spin tested only at a narrow gap. Relaxed HSE06 takes HSE06's."]}, {"hop": "the proton moves to another O", "saddles_on_the_way": 1, "H_moves_Å": [2.73], "film's_change": {"furthest_move": "O by 0.59 Å", "move_over_0.5_Å": "1 O", "bonds_broken": "2 Ga–O"}, "saddle": {"its_unstable_mode_moves_most": "H", "hydrogen": [{"nearest_O_Å": 1.216, "next_O_Å": 1.24, "between_those_O_Å": 2.45, "nearest_O's_metals": "Mg at 2.04 Å (4 O), In at 2.11 Å (5 O), Ga at 2.23 Å (5 O)", "Bader_charge_e": 0.59}], "atoms_within_3.5_Å_of_the_moving_H_xyz": "H 0.00 0.00 0.00; O -0.67 0.77 0.66; O 0.57 -0.67 -0.88; Ga -0.07 0.86 -1.90; O 1.17 1.90 -0.76; Ga 0.79 -2.29 0.00; Mg 0.89 1.92 1.31; In -2.09 -0.64 1.32; O -1.58 -2.21 -0.02; O 1.16 -1.73 1.79; O -1.61 0.01 -2.55; Ga -2.30 2.08 -0.11; O -1.19 2.47 -1.56; Ga 0.78 -0.55 3.20", "imaginary_wavenumber_cm⁻¹": 875}, "end": {"hydrogen_is": "a hydroxyl", "hydrogen": [{"nearest_O_Å": 0.979, "next_O_Å": 1.81, "between_those_O_Å": 2.75, "nearest_O's_metals": "Mg at 2.14 Å (4 O), In at 2.16 Å (5 O), Ga at 2.30 Å (6 O)", "Bader_charge_e": 0.57}]}, "end_over_the_start_eV": {"r²SCAN": 0.62, "HSE06": 0.58, "DD-PBE0": 0.56, "HISS": 0.5, "HSE06, relaxed": 0.57}, "barrier_eV": {"r²SCAN": 1.17, "HSE06": 1.08, "DD-PBE0": 1.08, "HISS": 1.06, "HSE06, relaxed": 1.09}, "barrier's_range_across_methods": {"eV": 0.1, "percent_of_their_mean": 10}, "zero-point_change_eV": -0.08, "rates": {"100 °C": {"prefactor_THz": 38.0, "log10_of_the_rate_per_second": {"r²SCAN": -2.2, "HSE06": -1.1, "DD-PBE0": -0.9, "HISS": -0.8, "HSE06, relaxed": -1.1}, "range_in_decades": 1.4, "H's_rate_over_D's": 4.7}, "250 °C": {"prefactor_THz": 13.0, "log10_of_the_rate_per_second": {"r²SCAN": 1.9, "HSE06": 2.6, "DD-PBE0": 2.7, "HISS": 2.9, "HSE06, relaxed": 2.6}, "range_in_decades": 1.0, "H's_rate_over_D's": 3.0}, "400 °C": {"prefactor_THz": 7.1, "log10_of_the_rate_per_second": {"r²SCAN": 4.1, "HSE06": 4.7, "DD-PBE0": 4.8, "HISS": 4.9, "HSE06, relaxed": 4.7}, "range_in_decades": 0.8, "H's_rate_over_D's": 2.4}}}]}, {"charge": "−1", "start": {"hydrogen_is": "H on metal", "hydrogen": [{"nearest_O_Å": 2.492, "its_metals": "Ga at 1.67 Å (5 O), Mg at 2.15 Å (5 O)", "Bader_charge_e": -0.56}]}, "search": "41 relaxations at neighbouring places, 12 NEBs and 17 saddles", "ionising": "It can give electrons to the conduction band, as it becomes a hydroxyl. In r²SCAN the lowest such way found has its top 1.46 eV over the start. That is only an upper bound, and has no rate, since the band lies well over its true edge at this k-point.", "hops": "None with a converged saddle and its electrons trapped all the way was found within about 2.5 eV, which doesn't show that there is none."}], "note_on_the_runs": "A run of rough relaxations has up to four, with the time of all and the steps of the longest.", "run_times": ["rough r²SCAN relaxations of a search, in our DFT code, 18 runs (155 atoms): 203 to 2,101 s each on 4 vCPUs (AMD EPYC, Intel Xeon).", "rough r²SCAN bands, with their saddles and descents, in our DFT code, 34 runs (155 atoms): 226 to 5,453 s each on 4 vCPUs (AMD EPYC, Intel Xeon).", "r²SCAN saddle search and single point, in our DFT code, 4 runs (155 atoms): 365 to 704 s each on 8 vCPUs (AMD EPYC, Intel Xeon).", "single points in HSE06, DD-PBE0, HISS, with the search for lower states, in our DFT code, 6 runs (155 atoms): 41 to 50 s each on one H100.", "HSE06 saddle search and single point, in our DFT code, 3 runs (155 atoms): 34 to 37 s each on one H100.", "r²SCAN relaxation and single point, in our DFT code, 3 runs (155 atoms): 129 to 388 s each on 8 vCPUs (AMD EPYC, Intel Xeon).", "HSE06 relaxation and single point, in our DFT code, 3 runs (155 atoms): 24 s each on one H100.", "the whole cell's rough r²SCAN force constants, by finite differences, in our DFT code, 5 runs (155 atoms): 178 to 239 s each on one H100.", "single points in r²SCAN, HSE06, DD-PBE0, HISS, with the search for lower states, in our DFT code, 2 runs (155 atoms): 45 to 58 s each on one H100."]}